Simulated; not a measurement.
{"formula": "ZrTa3", "space_group": "Cmmm", "property": "electric field gradients and quadrupole couplings", "method": {"name": "r²SCAN", "program": "dft", "known_error": "In our tests on 74 crystals, 83 quadrupole couplings of various elements lay typically 10% from the measured ones, and within 25% four times in five, though small ones can be far off."}, "notes": ["The gradients are for atoms at rest. Vzz is the tensor's principal value of largest size. A coupling is the size of eQVzz/h, for the isotope's tabulated quadrupole moment Q (Stone, IAEA, INDC(NDS)-0833, 2021). A site's number counts its element's sites in the structure's order.", "Spin–orbit coupling is left out, which can move the gradients at and beside Ta. In our tests it moved some heavy elements' by next to nothing, and Bi's in Bi₂Se₃ by over half."], "caution": "Some of these results are doubtful; see the notes after them.", "structure": {"cell": {"a": 3.316, "b": 4.769, "c": 9.668}, "sites": [["Zr", "2a", 0, 0, 0], ["Ta", "2d", 0, 0, 0.5], ["Ta", "4l", 0, 0.5, 0.2649]], "relaxed_in": "r²SCAN", "starting_structure": "a calculated one from the Alexandria database"}, "values": {"sites": {"Zr": {"Vzz_1e21_V_per_m2": -13.2, "asymmetry": 0.42, "isotope": "91Zr", "quadrupole_coupling_size_MHz": 56.0, "highest_NQR_line_MHz": 16.3}, "Ta1": {"Vzz_1e21_V_per_m2": 5.77, "asymmetry": 0.03, "Vzz_axis": "along c", "isotope": "181Ta", "quadrupole_coupling_size_MHz": 442, "highest_NQR_line_MHz": 94.7}, "Ta2": {"Vzz_1e21_V_per_m2": 7.87, "asymmetry": 0.06, "Vzz_axis": "along c", "isotope": "181Ta", "quadrupole_coupling_size_MHz": 604, "highest_NQR_line_MHz": 129}}}, "ground_state": {"method": "r²SCAN", "program": "dft", "energy_above_hull_meV_per_atom": 106, "magnetic_order": "none"}, "notes_on_the_results": {"notes": ["By Löwdin's projections, Ta1's d orbitals hold 4.11 electrons, and dxy + dx²−y² − (dxz + dyz)/2 − dz² is −0.04, with z along the axis of Vzz; Ta2's d orbitals hold 4.10 electrons, and dxy + dx²−y² − (dxz + dyz)/2 − dz² is +0.04, with z along the axis of Vzz. These counts move charge from anions to cations, so they compare only between sites with like neighbours, and to about 0.03 electron. A positive imbalance makes Vzz more positive, but uneven p orbitals, which aren't counted, often outweigh it.", "At Zr, a coarser mesh of k-points may change the gradient by up to a quarter, or by 0.04 × 10²¹ V/m² where it is small."]}, "run_times": {"this_property": ["r²SCAN single point with electric field gradients, 2 runs (4 atoms): 12 s (5,488 k-points) and 18 s (14,440 k-points) on 16 vCPUs (AMD EPYC).", "r²SCAN single point (4 atoms, 3,072 k-points): 37 s on 4 vCPUs (Intel Xeon).", "Together these used 10 vCPU-minutes."]}}